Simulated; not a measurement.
{"material": "amorphous SiO₂/largely crystalline HfO₂ with an oxide layer of 75% V and 25% La", "family": "dipole layers between amorphous silica and largely crystalline hafnia", "design": {"dopant": "La", "codopant": "V", "share": 75}, "added_cations_1e14_per_cm2": {"La": 1.81, "V": 5.44}, "method": "Learned potentials made this structure. NEP89 quenched the two films, and PET-MAD relaxed them, and then, with every mass set to 25 u, melted the middle of the stack at 5000 K, held it at 3200 K for 4.5 ps, cooled it to 1400 K in 9 ps and then to 100 K, and relaxed it. r²SCAN at 500 eV (PAW, Γ point, dipole correction) then relaxed it for up to 12 steps, towards 0.12 eV/Å. Atoms tagged 0 stayed where the potentials put them, and those tagged 2 moved as one body. The undoped stacks' and crystalline oxides' values were calculated beforehand in the DFT code, with the same PAW files. A threshold shift is the vacuum step of a blank, which is the same stack with a layer of HfO₂, less this stack's.", "check_against_measurements": "This method missed its check: for six elements, differences between mean shifts were 0.32 V off, where 0.25 was allowed and predicting no change gives 0.44. That supports a large change's direction, and not its size. The other quantities are unchecked. No measured shift was compared for V.", "limits": "There is no silicon channel, gate metal or fixed charge, and the layer was put at the interface by hand. The potentials have no explicit long-range electrostatics. PET-MAD's energies favour large dipoles more than r²SCAN's do, so it probably exaggerates differences between layers. The slab's free faces can set its gap. The melt's height is fixed by an assumed volume for each oxide, which the added thickness mostly repeats.", "note": "This is one small glass. Its step scatters from glass to glass by 0.6 to 1.2 V, depending on the layer, so only the mean of many is a prediction. A state's shares are as the DFT code divides it among the atoms, and another division would give other shares.", "zero_of_the_shifts": "The blank only adds HfO₂ to HfO₂, which should shift nothing, yet its vacuum step lies 0.26 ± 0.05 V from that of the stack with no layer, for an unknown cause. So the zero of these shifts is unsure by about that much, and those from the blank were mostly more negative than the measured ones.", "threshold_shift_of_all_cells_V": {"mean": -0.343, "standard_error": 0.073, "cells": 127, "mean_from_the_stack_with_no_layer": -0.077}, "r2SCAN": {"vacuum_step_hafnia_less_silica_eV": -2.011, "slab_gap_eV": 2.382, "highest_filled_state_shares": {"O": 0.93, "Si": 0.02, "Hf": 0.01, "V": 0.01, "La": 0.04}, "lowest_empty_state_shares": {"O": 0.28, "Si": 0.0, "Hf": 0.03, "V": 0.69, "La": 0.0}, "threshold_shift_V": 0.418, "largest_force_left_eV_per_angstrom": 0.075, "dopants": {"La": {"effective_coordination_number": 5.23, "oxygen_bond_angstrom": 2.445, "share_of_its_oxygens_on_Si": 0.25, "share_of_its_oxygens_on_Hf": 0.5}, "V": {"effective_coordination_number": 3.85, "oxygen_bond_angstrom": 1.716, "share_of_its_oxygens_on_Si": 0.12, "share_of_its_oxygens_on_Hf": 0.62}}, "Si_O_Si_bridges": 44, "oxygens_on_one_Si": 8, "O_O_bonds": 0}, "structure_from_the_learned_potentials": {"cell_angstrom": [10.5, 10.5, 30.0], "elements": "O O O Si O O Si O O Si Si Si O O Si Si O Si O Si O Si Si Si O O Si O Si O O O Si Si O O Si O O Si O O Si O O O O O O O O O O Si O Si Si O O Si O O O O O O O O Si O O O O O O O Hf Hf Hf Hf Hf Hf O Hf O Hf O O O O Hf O Hf O O O Hf O O Hf O O O O O O Hf Hf O O O O Hf Hf O O O O O O O O O O Hf O O O O O Hf Hf Hf Hf O Hf O Hf O O O O O Hf O O V V O O V O V O O O O O O O La V O O V O O O O La", "tags": "10010000100000111011110111110010001010000100001011110011000110000111010121122221211111121222112222112211111121212121211121222121221122221212122111111111111111111111111111", "positions_angstrom": [[0.283, 8.14, 12.221], [1.394, 6.51, 7.51], [8.62, 4.161, 5.253], [0.375, 6.904, 11.187], [8.257, 10.079, 8.792], [5.277, 7.773, 5.724], [3.845, 8.242, 6.292], [9.301, 0.424, 6.691], [4.004, 2.263, 9.933], [4.896, 7.31, 9.003], [1.675, 0.043, 8.878], [8.517, 4.153, 8.381], [9.757, 8.275, 7.424], [2.667, 0.768, 7.841], [7.98, 10.288, 10.347], [7.38, 2.319, 11.17], [4.104, 6.129, 12.484], [6.628, 7.547, 6.578], [4.175, 5.993, 9.688], [2.812, 0.386, 11.889], [1.237, 2.707, 13.306], [6.992, 8.263, 13.998], [4.367, 3.67, 6.295], [4.01, 3.01, 11.368], [8.702, 9.165, 11.221], [6.209, 8.726, 12.671], [5.427, 9.297, 11.423], [6.356, 6.856, 14.469], [2.022, 5.938, 6.127], [6.277, 7.185, 8.145], [6.371, 10.348, 10.63], [3.202, 4.806, 6.161], [3.911, 0.792, 6.831], [8.727, 9.536, 7.342], [6.493, 2.536, 9.768], [3.847, 7.892, 7.896], [9.488, 9.037, 12.649], [3.892, 2.138, 5.872], [4.679, 3.568, 7.885], [0.535, 7.675, 8.23], [0.061, 2.708, 6.421], [8.266, 3.59, 11.63], [7.195, 4.681, 5.923], [7.486, 8.92, 6.51], [1.434, 8.998, 8.474], [0.747, 5.16, 5.411], [5.01, 6.992, 20.38], [3.81, 9.864, 6.05], [10.475, 7.194, 9.655], [8.516, 1.233, 10.767], [4.029, 9.852, 11.959], [3.432, 1.839, 12.303], [7.202, 4.192, 7.461], [10.064, 4.243, 6.072], [5.091, 8.22, 10.281], [3.369, 5.787, 11.089], [5.148, 2.332, 8.813], [7.341, 6.294, 5.862], [0.371, 0.977, 8.677], [8.421, 5.154, 11.256], [2.123, 0.19, 10.425], [2.702, 7.331, 5.538], [9.688, 4.899, 7.524], [8.979, 2.593, 8.497], [5.714, 4.137, 5.445], [9.914, 5.684, 11.679], [2.883, 4.217, 11.289], [8.305, 5.096, 9.642], [9.943, 1.676, 7.546], [1.94, 6.526, 11.186], [5.21, 1.019, 7.826], [5.311, 3.721, 11.955], [9.922, 0.83, 24.747], [9.951, 7.223, 20.602], [6.392, 4.166, 21.009], [1.173, 3.223, 22.732], [2.925, 4.64, 23.213], [1.172, 1.978, 24.319], [8.178, 7.222, 24.322], [1.016, 8.357, 20.673], [6.424, 4.642, 23.212], [8.037, 2.602, 17.402], [5.702, 2.871, 17.141], [8.366, 3.26, 20.59], [2.133, 6.928, 19.729], [4.378, 4.552, 16.776], [4.527, 4.308, 19.006], [8.184, 8.472, 22.74], [3.608, 0.762, 17.46], [1.174, 5.751, 22.932], [9.925, 9.887, 23.225], [1.176, 8.472, 22.739], [1.174, 3.175, 20.58], [7.404, 7.096, 19.355], [9.928, 8.519, 24.702], [2.924, 8.521, 24.695], [8.174, 1.976, 24.317], [2.922, 3.273, 24.688], [7.544, 1.828, 15.599], [0.934, 2.602, 16.995], [9.923, 3.272, 24.693], [4.673, 0.502, 22.929], [9.968, 4.386, 21.06], [4.953, 1.505, 19.554], [6.375, 9.32, 21.053], [0.936, 1.258, 15.487], [6.254, 5.498, 19.224], [4.416, 3.191, 20.65], [4.676, 5.755, 22.924], [2.847, 4.361, 21.139], [6.421, 3.272, 24.683], [1.35, 1.748, 18.779], [2.922, 9.889, 23.222], [5.868, 5.331, 13.271], [2.929, 6.078, 24.741], [10.033, 1.928, 20.678], [8.176, 0.499, 22.933], [4.458, 4.735, 14.824], [8.575, 6.534, 16.245], [7.228, 5.966, 11.923], [2.923, 0.832, 24.744], [6.89, 1.746, 12.667], [1.172, 0.5, 22.934], [4.671, 3.229, 22.729], [6.423, 9.89, 23.221], [2.806, 1.824, 20.801], [6.425, 6.079, 24.74], [8.615, 9.445, 18.86], [8.18, 3.223, 22.731], [8.176, 5.752, 22.929], [9.862, 0.491, 19.235], [2.897, 0.332, 19.409], [4.672, 1.978, 24.313], [4.677, 7.225, 24.319], [9.924, 6.077, 24.745], [9.925, 4.638, 23.217], [9.922, 9.76, 21.11], [1.176, 7.224, 24.324], [2.492, 3.609, 16.259], [6.426, 8.521, 24.693], [7.828, 4.226, 18.793], [4.675, 8.477, 22.737], [6.421, 0.832, 24.742], [8.349, 8.37, 20.541], [5.769, 5.949, 17.358], [2.988, 6.031, 17.289], [1.758, 5.936, 18.415], [9.938, 5.663, 16.329], [1.155, 9.757, 19.186], [9.736, 3.879, 16.76], [5.184, 1.322, 17.815], [1.328, 4.287, 18.786], [4.793, 8.605, 20.67], [0.331, 6.531, 17.632], [1.74, 0.159, 13.071], [7.233, 4.078, 14.224], [9.436, 2.412, 13.901], [4.442, 9.28, 19.144], [0.379, 5.733, 14.961], [8.576, 8.139, 13.628], [6.977, 8.313, 17.174], [7.772, 2.478, 14.038], [6.392, 0.268, 17.536], [9.67, 1.427, 17.435], [0.533, 1.261, 13.825], [6.863, 9.262, 15.247], [7.987, 1.746, 19.278], [3.008, 9.462, 21.094], [9.785, 10.462, 13.332], [2.27, 4.636, 13.91]]}, "structure_after_r2SCAN": {"cell_angstrom": [10.5, 10.5, 30.0], "elements": "O O O Si O O Si O O Si Si Si O O Si Si O Si O Si O Si Si Si O O Si O Si O O O Si Si O O Si O O Si O O Si O O O O O O O O O O Si O Si Si O O Si O O O O O O O O Si O O O O O O O Hf Hf Hf Hf Hf Hf O Hf O Hf O O O O Hf O Hf O O O Hf O O Hf O O O O O O Hf Hf O O O O Hf Hf O O O O O O O O O O Hf O O O O O Hf Hf Hf Hf O Hf O Hf O O O O O Hf O O V V O O V O V O O O O O O O La V O O V O O O O La", "tags": "10010000100000111011110111110010001010000100001011110011000110000111010121122221211111121222112222112211111121212121211121222121221122221212122111111111111111111111111111", "positions_angstrom": [[0.187, 7.991, 12.183], [1.394, 6.51, 7.51], [8.62, 4.161, 5.253], [0.319, 6.783, 11.119], [8.257, 10.079, 8.792], [5.277, 7.773, 5.724], [3.845, 8.242, 6.292], [9.301, 0.424, 6.691], [4.012, 2.168, 9.943], [4.896, 7.31, 9.003], [1.675, 0.043, 8.878], [8.517, 4.153, 8.381], [9.757, 8.275, 7.424], [2.667, 0.768, 7.841], [7.93, 10.18, 10.334], [7.375, 2.204, 11.138], [4.048, 6.068, 12.417], [6.628, 7.547, 6.578], [4.185, 5.966, 9.655], [2.693, 0.356, 11.914], [0.718, 2.404, 13.146], [6.885, 8.103, 13.972], [4.367, 3.67, 6.295], [3.878, 2.953, 11.338], [8.561, 8.952, 11.14], [6.121, 8.715, 12.693], [5.359, 9.297, 11.431], [6.052, 6.786, 14.469], [2.022, 5.938, 6.127], [6.277, 7.185, 8.145], [6.326, 10.287, 10.59], [3.202, 4.806, 6.161], [3.911, 0.792, 6.831], [8.727, 9.536, 7.342], [6.499, 2.507, 9.762], [3.847, 7.892, 7.896], [9.316, 8.758, 12.565], [3.892, 2.138, 5.872], [4.679, 3.568, 7.885], [0.535, 7.675, 8.23], [0.061, 2.708, 6.421], [8.263, 3.446, 11.665], [7.195, 4.681, 5.923], [7.486, 8.92, 6.51], [1.434, 8.998, 8.474], [0.747, 5.16, 5.411], [4.242, 6.468, 20.258], [3.81, 9.864, 6.05], [10.416, 7.139, 9.613], [8.509, 1.094, 10.815], [4.022, 9.973, 11.995], [3.134, 1.889, 12.303], [7.202, 4.192, 7.461], [10.064, 4.243, 6.072], [4.975, 8.215, 10.309], [3.326, 5.743, 11.025], [5.148, 2.332, 8.813], [7.341, 6.294, 5.862], [0.371, 0.977, 8.677], [8.347, 5.018, 11.301], [2.069, 0.15, 10.438], [2.702, 7.331, 5.538], [9.688, 4.899, 7.524], [8.979, 2.593, 8.497], [5.714, 4.137, 5.445], [9.87, 5.562, 11.644], [2.792, 4.175, 11.158], [8.236, 5.026, 9.684], [9.943, 1.676, 7.546], [1.891, 6.474, 11.098], [5.21, 1.019, 7.826], [5.157, 3.627, 11.986], [9.146, 0.28, 24.629], [9.171, 6.748, 20.42], [5.646, 3.652, 20.906], [0.397, 2.674, 22.613], [2.149, 4.091, 23.094], [0.397, 1.428, 24.201], [7.403, 6.673, 24.204], [0.24, 7.86, 20.541], [5.649, 4.092, 23.094], [7.428, 2.271, 17.248], [5.098, 2.344, 17.089], [7.62, 2.731, 20.459], [1.435, 6.434, 19.702], [3.799, 4.014, 16.655], [3.84, 3.788, 18.889], [7.408, 7.922, 22.622], [2.888, 0.426, 17.428], [0.398, 5.201, 22.814], [9.15, 9.337, 23.107], [0.4, 7.923, 22.621], [0.437, 2.658, 20.452], [6.625, 6.662, 19.224], [9.153, 7.969, 24.584], [2.148, 7.971, 24.577], [7.398, 1.426, 24.199], [2.146, 2.724, 24.569], [6.865, 1.475, 15.491], [0.346, 2.214, 16.914], [9.147, 2.722, 24.574], [3.898, -0.047, 22.81], [9.212, 3.85, 20.945], [4.309, 0.97, 19.531], [5.59, 8.814, 20.94], [0.615, 0.868, 15.44], [5.547, 5.022, 19.138], [3.686, 2.678, 20.53], [3.9, 5.205, 22.806], [2.092, 3.835, 21.017], [5.646, 2.722, 24.565], [0.635, 1.273, 18.683], [2.146, 9.339, 23.103], [5.656, 5.157, 13.312], [2.153, 5.528, 24.622], [9.271, 1.41, 20.512], [7.4, -0.051, 22.815], [4.026, 4.416, 14.728], [8.12, 6.156, 16.067], [7.13, 5.742, 12.041], [2.148, 0.283, 24.625], [6.703, 1.627, 12.547], [0.396, -0.049, 22.816], [3.896, 2.679, 22.611], [5.648, 9.34, 23.103], [2.073, 1.313, 20.693], [5.65, 5.529, 24.622], [7.891, 8.98, 18.712], [7.404, 2.674, 22.613], [7.401, 5.202, 22.81], [9.134, 0.025, 19.024], [2.144, -0.163, 19.299], [3.897, 1.429, 24.195], [3.901, 6.675, 24.201], [9.149, 5.527, 24.627], [9.15, 4.089, 23.099], [9.16, 9.27, 20.989], [0.4, 6.674, 24.205], [1.923, 3.232, 16.119], [5.651, 7.971, 24.574], [7.162, 3.794, 18.734], [3.899, 7.927, 22.618], [5.646, 0.282, 24.623], [7.588, 7.924, 20.393], [5.201, 5.385, 17.238], [2.481, 5.564, 17.298], [1.196, 5.446, 18.349], [9.456, 5.253, 16.166], [0.411, 9.264, 19.053], [9.17, 3.53, 16.689], [4.52, 0.804, 17.782], [0.69, 3.787, 18.657], [4.012, 8.08, 20.551], [-0.164, 6.081, 17.494], [1.62, -0.026, 13.064], [6.951, 3.863, 14.324], [9.049, 2.052, 14.166], [3.63, 8.757, 19.04], [-0.053, 5.267, 14.824], [8.426, 7.816, 13.51], [6.359, 7.75, 16.946], [7.409, 2.229, 14.06], [5.509, -0.417, 17.405], [9.051, 1.066, 17.264], [0.266, 0.917, 13.775], [6.938, 9.025, 15.275], [7.262, 1.278, 19.033], [2.238, 8.956, 20.991], [9.564, 10.193, 13.252], [1.879, 4.275, 13.753]]}, "run_times": ["melt and quench of 2 cells with the learned potential PET-MAD, 64 runs (170 atoms): 3,049 to 9,246 s each on 4 vCPUs (AMD EPYC).", "r²SCAN relaxation, 128 runs (170 atoms): 120 to 1,245 s each on 16 vCPUs (AMD EPYC, Intel Xeon).", "HSE06 single point, 4 runs (170 atoms): 857 to 1,393 s each on 16 vCPUs (AMD EPYC, Intel Xeon)."]}